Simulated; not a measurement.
{"formula": "In2TiO3", "space_group": "Pnma", "property": "band gap under pressure", "method": {"name": "r²SCAN+U (U = 1.4 eV on Ti), from cells of slightly less and more volume with the shape and atoms relaxed, at 0 K", "program": "dft", "known_error": "In our tests of r²SCAN on nine mostly stiff crystals without moments, the gap's dE/d ln V was on average 1.0 eV from the measured one and its dE/dP 7 meV per GPa, though a soft crystal's error per GPa can be many times that."}, "notes": ["The remaining notes are on the crystal's structure and ground state.", "In our tests on oxides, the gap in r²SCAN with a U missed measured ones by 0.5 eV on average, and was about as often too wide as too narrow."], "caution": "Some of these results are doubtful; see the notes after them.", "values": {"gap_slope_with_pressure_meV_per_GPa": null, "gap_slope_with_log_volume_eV": null, "least_direct_gap_slope_with_log_volume_eV": null, "hydrostatic_bulk_modulus_GPa": 34.3}, "structure": {"cell": {"a": 12.194, "b": 3.67, "c": 9.59}, "sites": [["In", "4c", 0.1005, 0.25, 0.1274], ["In", "4c", 0.1526, 0.25, 0.7513], ["Ti", "4c", 0.4021, 0.25, 0.9507], ["O", "4c", 0.0489, 0.25, 0.4404], ["O", "4c", 0.3011, 0.25, 0.0852], ["O", "4c", 0.334, 0.25, 0.778]], "relaxed_in": "r²SCAN+U (U = 1.4 eV on Ti)", "starting_structure": "a guess, made by putting other elements into another crystal's structure, and relaxing or resizing it with learned potentials"}, "ground_state": {"method": "r²SCAN+U", "program": "dft", "energy_above_hull_meV_per_atom": 119, "band_gap_eV": 1.3, "magnetic_order": "none"}, "notes_on_the_results": {"notes": ["With 2% less and more volume (steps of 0.02 in ln V), and the shape and atoms relaxed, the pressure changes by +0.74 and −0.64 GPa, which is a bulk modulus of 34.3 GPa. Each 1% of volume changes a by 0.41%, b by 0.15% and c by 0.45%.", "The r²SCAN+U gap changes by +5 meV when squeezed and by −43 meV when stretched. Those make no single slope. The squeezed side alone gives a dE/d ln V of −0.27 eV and the stretched side −2.17, and neither counts as a result.", "The least direct gap changes by −1 meV when squeezed and by +13 meV when stretched. Those make no single slope. The squeezed side alone gives a dE/d ln V of 0.07 eV and the stretched side 0.65, and neither counts as a result.", "The remaining notes are on the crystal's structure and ground state.", "The crystal's relaxation moved far from the starting structure."]}, "run_times": {"this_property": ["r²SCAN+U relaxation in a fixed cell, 8 runs (24 atoms, 80 k-points): from 20 s (2 steps) to 47 s (7 steps) on 16 vCPUs (AMD EPYC), summing to 4.3 min.", "r²SCAN+U single point with band energies, 3 runs (24 atoms, 80 k-points): from 14 s to 17 s (both of those: bands at 31 k-points) on 16 vCPUs (AMD EPYC), summing to 46 s.", "Together these used 81 vCPU-minutes."]}}